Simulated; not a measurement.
{"formula": "ScOF", "space_group": "P2_1/c", "property": "Seebeck coefficient against doping and temperature", "of": {"carriers": "electrons"}, "method": {"name": "Boltzmann equation at a constant relaxation time, on HSE06's bands with spin–orbit coupling, as our own script fitted them to its levels and r²SCAN's", "program": "The DFT code and BoltzTraP2 26.3.1", "known_error": "In our only tests with gaps over 1 eV in r²SCAN, on three oxides and TiCoSb, whose gaps reach 2.2 eV, it fell short of all 14 measured coefficients, typically by a third."}, "notes": ["BoltzTraP2 interpolated the bands from 385 k-points that symmetry leaves distinct, and misses further points near the edges by about 1 meV.", "Each mass is that of one parabolic band with as many electrons and the same conductivity or Seebeck coefficient.", "The values without an axis are for grains of all orientations side by side. In so low a symmetry the axes are the conductivity's principal ones, which are found anew at each doping and temperature.", "While one sign of carrier conducts, the coefficient depends on how the relaxation time changes with energy, and not on its length. The second set of values has scattering in proportion to the density of states, which in doped crystals missed measurements by more, nearly always falling short, and sometimes had the wrong sign.", "Doping only moves the Fermi level in the static crystal's bands, which is crude at 10²¹ per cm³. Phonon drag and polarons are left out, and whether the crystal can be so doped or so heated isn't calculated.", "The remaining notes are on the crystal's structure and ground state.", "The gap in r²SCAN is typically 20 to 30% too narrow, by our tests."], "caution": "Some of these results are doubtful; see the notes after them.", "values": {"net_doping_per_cm3": [1e+18, 1e+19, 1e+20, 1e+21], "seebeck_coefficient_microvolt_per_K": {"300 K": [-767, -568, -370, -177], "600 K": [-835, -636, -438, -241], "900 K": [-873, -674, -476, -278]}, "seebeck_coefficient_with_scattering_by_density_of_states_microvolt_per_K": {"300 K": [-737, -538, -340, -147], "600 K": [-800, -601, -403, -206], "900 K": [-843, -645, -446, -250]}, "seebeck_coefficient_by_axis_microvolt_per_K": {"best conducting": {"300 K": [-760, -562, -363, -167], "600 K": [-816, -618, -420, -222], "900 K": [-852, -654, -455, -257]}, "second": {"300 K": [-763, -564, -367, -178], "600 K": [-839, -641, -442, -247], "900 K": [-875, -676, -478, -280]}, "third": {"300 K": [-810, -612, -414, -217], "600 K": [-885, -687, -488, -291], "900 K": [-917, -719, -520, -322]}}, "conductivity_over_relaxation_time_1e18_per_ohm_m_s": {"300 K": [0.0056, 0.056, 0.56, 5.3], "600 K": [0.0043, 0.043, 0.43, 4.1], "900 K": [0.0033, 0.033, 0.33, 3.2]}, "conductivity_over_relaxation_time_by_axis_1e18_per_ohm_m_s": {"best conducting": {"300 K": [0.01, 0.1, 1.0, 9.7], "600 K": [0.0072, 0.072, 0.71, 6.7], "900 K": [0.0051, 0.051, 0.5, 4.8]}, "second": {"300 K": [0.0045, 0.045, 0.44, 4.1], "600 K": [0.0034, 0.034, 0.34, 3.3], "900 K": [0.0027, 0.027, 0.27, 2.6]}, "third": {"300 K": [0.002, 0.02, 0.2, 2.2], "600 K": [0.0023, 0.023, 0.23, 2.3], "900 K": [0.0022, 0.022, 0.22, 2.2]}}, "fermi_level_above_the_conduction_band_bottom_eV": {"300 K": [-0.18, -0.12, -0.06, 0.01], "600 K": [-0.4, -0.28, -0.16, -0.04], "900 K": [-0.65, -0.47, -0.29, -0.11]}, "conductivity_mass_in_electron_masses": {"300 K": [5.0, 5.0, 5.0, 5.3], "600 K": [6.6, 6.6, 6.6, 6.9], "900 K": [8.5, 8.5, 8.5, 8.8]}, "seebeck_mass_in_electron_masses": {"300 K": [8.3, 8.3, 8.3, 7.8], "600 K": [7.0, 7.0, 7.0, 6.8], "900 K": [6.3, 6.3, 6.3, 6.1]}, "highest_power_factor_over_relaxation_time_1e10_W_per_m_K2_s": {"300 K": 17, "600 K": 24, "900 K": 25}, "doping_at_that_power_factor_per_cm3": {"300 K": 1e+21, "600 K": 1e+21, "900 K": 1e+21}, "seebeck_coefficient_at_that_power_factor_microvolt_per_K": {"300 K": -177, "600 K": -241, "900 K": -278}, "gap_of_these_bands_eV": 6.54}, "structure": {"cell": {"a": 5.267, "b": 4.924, "c": 5.694, "beta": 91.53}, "sites": [["Sc", "4e", 0.2168, 0.0095, 0.3249], ["O", "4e", 0.0784, 0.2278, 0.5948], ["F", "4e", 0.4266, 0.7225, 0.1176]], "relaxed_in": "r²SCAN", "starting_structure": "a calculated one from the Materials Project"}, "ground_state": {"method": "r²SCAN", "program": "dft", "energy_above_hull_meV_per_atom": 70, "magnetic_order": "none"}, "notes_on_the_results": {"notes": ["The electrons are so heavy that they may hop rather than move in bands, which the calculation assumes.", "The bands are r²SCAN's, corrected by a fit to HSE06's own levels at 46 k-points. Near the edges the fit misses a point that is left out of it by about 3 meV, on average.", "The bands have a gap of 6.54 eV, against a gap of 5.20 eV in r²SCAN with spin–orbit coupling.", "Within 0.3 eV of their bottom, the conduction bands have minima at a point near k = (0.42, 0.01, −0.15) (2 valleys), at a point near k = (0.1, 0, 0.11) (2 valleys, 0.08 eV higher), at the zone-boundary point k = (0.5, 0, 0) (one valley, 0.11 eV higher), at a point near k = (0.33, 0, 0.1) (2 valleys, 0.19 eV higher) and further off at other points. Here k is in the reciprocal axes of the conventional cell. Valleys with a barrier of under 15 meV between them count as one.", "The highest power factor is sought among the dopings of 10¹⁷ to 10²¹ per cm³ that give the coefficient the carriers' own sign, and leave the Fermi level within 0.5 eV of the gap. At 300, 600 and 900 K it is still rising at one of those limits.", "The remaining notes are on the crystal's structure and ground state.", "The crystal lies 70 meV per atom above another structure of this formula, one from the Materials Project in space group P2_1/c too but with its atoms arranged differently."]}, "run_times": {"this_property": ["r²SCAN+SOC single point with band energies, 7 runs (12 atoms, 72 k-points): from 8 s (bands at 15 k-points) to 21 s (bands at 95 k-points) on 16 vCPUs (AMD EPYC), summing to 99 s.", "Gaussian-process model of a hybrid's correction to the bands, 3 runs: 3 to 4 s each on 4 vCPUs, summing to 10 s.", "HSE06+SOC single point with band energies, 2 runs (12 atoms, 36 k-points, light settings): 59 s (bands at 13 k-points) and 72 s (bands at 18 k-points) on 16 vCPUs (AMD EPYC).", "BoltzTraP2, band interpolation and Boltzmann transport (12 atoms, 14 bands, 385 irreducible k-points): 9 s on 4 vCPUs (AMD EPYC).", "BoltzTraP2, band interpolation and search for valleys (12 atoms, 14 bands, 385 irreducible k-points): 5 s on 4 vCPUs (AMD EPYC).", "Together these used 63 vCPU-minutes."]}}